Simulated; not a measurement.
{"step": "H2O* + Cl* → HCl* + OH*", "face": "Mo(321)", "about": "Part of a network of reactions for the thermal atomic layer deposition of Mo on itself. The slab was cut from the crystal at rev-vdW-DF2's lattice (a = 3.149 Å), and is 8.2 Å thick, with its lowest 45% of atoms held. It has narrow (110) terraces, between close-packed steps. In rev-vdW-DF2's tests of this slab with Cl, CO and an adatom, a finer k-mesh than the energies' moved an energy of adsorption by up to 0.02 eV (0.9%), a wider cell (where the site was the same) by 0.010 eV (0.5%), and more held layers by 0.007 eV (0.4%), where the percentages are of those energies' mean size.", "method": "Plane-wave PAW DFT in our DFT code. rev-vdW-DF2 made the structures and vibrations, from starts that learned potentials proposed, and r²SCAN+rVV10, optB88-vdW and RPBE are single points on those structures. optB88-vdW is close kin to rev-vdW-DF2, so their agreement shows little, and RPBE has no dispersion, so it binds large fragments too weakly. A star marks what is adsorbed. Each fragment is alone in its cell on a clean face, where a film that grows is crowded and rough. Energies are electronic, with no zero-point energy unless they say so. The slab is Mo66, with its lowest 30 atoms held, in a cell of 1.11 nm² by 25 Å, with a dipole correction. Its k-mesh is 2×2 shifted for structures and 3×3 for energies, which are extrapolated from a Gaussian smearing of 0.2 eV. Each energy had a search for lower electronic states. rev-vdW-DF2's also tested for a magnet, and the other methods have spin only where it found one. Wavenumbers are with the slab held still, so by the reduced mass the stretch of a bond to one of its atoms is too low, by up to about half where that atom is much the lighter. Reactants and products are each at their lowest found, and apart, from runs that aren't among those timed here. Atoms count as bonded within 1.22 times the sum of their covalent radii plus 0.1 Å, and hollows of different stacking aren't told apart.", "search": "The learned potential PET-MAD began 36 scans and 80 guesses with the bonds half made, and refined the lowest, which it also tried at 24 other places. Another learned potential climbed from 32 copies of the lowest tops. DFT tried 3 of the lowest paths, and a lower one may exist. Moves between sites and conformers are taken to be faster than the step. One calculator jumped between all these structures, which is the likely cause of any warning on its trajectory's energy.", "known_errors": ["Against 15 barriers of small molecules on Ru, Rh, Ir and NiAl, derived from measurements (three are those of functionals that match molecular beams, one of them RPBE), the mean absolute error was 0.41 eV (46% of the mean size) in rev-vdW-DF2, 0.50 (55%) in r²SCAN+rVV10, 0.35 (39%) in optB88-vdW and 0.16 (18%) in RPBE. On average rev-vdW-DF2 put the 7 from the gas 0.56 eV (77%) too low, the 5 splittings on the surface 0.29 eV (31%) too low and the 3 recombinations 0.28 eV (22%) too high. In rev-vdW-DF2, 29 differences between them of over 0.2 eV (0.87 on average) were 58% off, and 86% had the right sign. So rev-vdW-DF2 missed our pass mark (0.2 eV and 25%, with differences under 50% off and 85% right in sign). RPBE met it. Trends between faces are barely tested. No measured case had a halogen, a precursor or a large ligand, or was on Mo or a silicide.", "A random 162 steps were searched again on PET-MAD alone, about three times as hard and from another seed. In rev-vdW-DF2 its top was over 0.1 eV lower (about 14% of a typical barrier) in 24, and that much higher in 11. Only 10 of the lower ones were converged saddles that lead to the products, and those were at most 0.5 eV lower.", "As a test of the program alone, VASP made r²SCAN+rVV10 single points on the same structures for 1099 steps of smaller fragments without spin. Its barriers differed from our DFT code's by a mean 0.004 eV (0.6% of their mean size), and by at most 0.03."], "outcome": "The top is a saddle that was converged on DFT's forces, with a negative curvature along its mode. DFT relaxations from its two sides gave the structures before and after it. Those could stop at 0.05 eV/Å, so either may be a shelf and no true minimum.", "top_above_the_reactants_eV": {"rev-vdW-DF2": 1.06, "r²SCAN+rVV10": 1.1, "optB88-vdW": 1.05, "RPBE": 1.09, "range": "0.05 eV, 5% of their mean size (0.05 eV without RPBE)"}, "reaction_energy_eV": {"rev-vdW-DF2": 1.06, "r²SCAN+rVV10": 1.09, "optB88-vdW": 1.05, "RPBE": 1.12, "range": "0.07 eV, 6% of their mean size (0.04 eV without RPBE)", "signs": "agree"}, "rates": {"about": "By transition-state theory, at kT/h over the highest in free energy of the top and the two sides, with no tunnelling, diffusion or count of equivalent paths. Where two fragments meet, a constant is per site, and is to be multiplied by both coverages. The adsorbate's atoms vibrate harmonically on a rigid slab, with imaginary modes and those under 50 cm⁻¹ raised to that, which understates the entropy of what is loosely bound.", "°C": [200, 300, 400], "forward": {"rev-vdW-DF2_zero_point_change_to_the_top_eV": -0.1, "rev-vdW-DF2_prefactor_over_the_top_at_300_°C_per_s": "1.4e+12", "log10_rate_constant_per_s": {"rev-vdW-DF2": [2.0, 3.7, 5.0], "r²SCAN+rVV10": [1.6, 3.4, 4.7], "optB88-vdW": [2.1, 3.8, 5.1], "RPBE": [1.6, 3.4, 4.7], "range": [0.5, 0.4, 0.4], "range_without_RPBE": [0.5, 0.4, 0.4]}}, "backward": {"rev-vdW-DF2_zero_point_change_to_the_top_eV": 0.0, "rev-vdW-DF2_prefactor_over_the_top_at_300_°C_per_s": "1.2e+12", "log10_rate_constant_per_s": {"rev-vdW-DF2": [12.1, 12.1, 12.0], "r²SCAN+rVV10": [12.1, 12.1, 12.1], "optB88-vdW": [12.2, 12.1, 12.1], "RPBE": [12.5, 12.4, 12.3], "range": [0.4, 0.3, 0.3], "range_without_RPBE": [0.1, 0.0, 0.1]}}}, "in_rev-vdW-DF2": {"apart": {"H2O*": "O to 1 Mo", "Cl*": "Cl to 2 Mo", "HCl*": "Cl to 2 Mo", "OH*": "O to 2 Mo"}, "along_the_path": {"before": {"eV_against_the_top_on_the_structures_mesh": -0.96, "parting_O1–H3_Å": 0.98, "forming_H3–Cl4_Å": 2.89, "bonded": "O to 2 Mo; Cl to 2 Mo"}, "top": {"eV_against_the_top_on_the_structures_mesh": 0.0, "parting_O1–H3_Å": 1.69, "forming_H3–Cl4_Å": 1.38, "bonded": "O to 2 Mo; Cl to 1 Mo"}, "after": {"eV_against_the_top_on_the_structures_mesh": -0.02, "parting_O1–H3_Å": 2.53, "forming_H3–Cl4_Å": 1.32, "bonded": "O to 2 Mo; Cl to 1 Mo"}}, "at_the_top": {"bonds_to_the_slab_Å": {"O1–Mo(s)": [2.17, 2.24], "Cl4–Mo(s)": [2.71]}, "own_bonds_Å": {"O1–H2": 0.98, "H3–Cl4": 1.38}, "bader_charge_e": -0.65, "bader_charges_e": {"O1": -1.17, "H2": 0.55, "H3": 0.38, "Cl4": -0.42}, "work_function_eV": {"clean": 4.45, "with_it": 4.25}, "d_band_centre_of_the_bonded_atoms_when_clean_eV": -0.15, "largest_move_of_a_slab_atom_Å": 0.12, "wavenumbers_cm-1": "94i 45 114 127 170 372 573 603 762 882 1768 3559", "structure_Å": "O1 0.00 0.00 1.73; H2 0.60 0.76 1.88; H3 0.97 -1.21 2.41; Cl4 1.91 -2.20 2.57; Mo(s) -1.38 0.72 0.11; Mo(s) 0.60 -1.14 -0.02; Mo(s) 2.58 -3.03 0.08"}}, "run_times": ["a search for a fragment's poses with the learned potential PET-MAD (69 atoms): 110 s on 16 vCPUs (AMD EPYC).", "a search for a step's saddles with the learned potential PET-MAD (70 atoms): 1,558 s on 16 vCPUs (AMD EPYC).", "rev-vdW-DF2 search for a saddle and its ends in our DFT code, with the learned potential PET-MAD choosing the steps, 2 runs (70 atoms): 487 to 892 s each on 16 vCPUs (AMD EPYC).", "rev-vdW-DF2 relaxation of a slab in our DFT code (66 atoms): 29 s on 16 vCPUs (AMD EPYC).", "rev-vdW-DF2 single point on a slab in our DFT code, with a search for lower electronic states, 3 runs (66 to 70 atoms): 16 to 392 s each on 16 vCPUs (AMD EPYC).", "r²SCAN+rVV10 single point on a slab in our DFT code, with a search for lower electronic states, 2 runs (66 to 70 atoms): 117 to 283 s each on 16 vCPUs (AMD EPYC).", "optB88-vdW single point on a slab in our DFT code, with a search for lower electronic states, 2 runs (66 to 70 atoms): 36 to 89 s each on 16 vCPUs (AMD EPYC).", "RPBE single point on a slab in our DFT code, with a search for lower electronic states, 2 runs (66 to 70 atoms): 34 to 75 s each on 16 vCPUs (AMD EPYC).", "searches for saddles and their ends with a learned potential, and not DFT (70 atoms): 10 s on one shared H100.", "rev-vdW-DF2 force constants of an adsorbate by finite differences in our DFT code (70 atoms): 657 s on 16 vCPUs (AMD EPYC)."]}